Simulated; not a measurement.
{"material": "amorphous Ho₀.₉Si₀.₁O₁.₅₅ on GaN", "family": "amorphous insulators on GaN and silicon carbide", "design": {"channel": "GaN", "host": "Ho", "guest": "Si", "share": 0.1, "nitrogen": 0}, "what": "one periodic stack of partly crystallised Ho₀.₉Si₀.₁O₁.₅₅ and GaN(0001), with two interfaces", "formula": "Ga120Ho36H18N120O71Si4", "method": "Quenched from the melt with the learned potential PET-MAD, and partly relaxed in r²SCAN (our DFT code) with the channel's inner planes held. The barriers use this stack's line-up, HSE06 edges for the channel, and dielectric-dependent PBE0 edges for the vibrating glass. The channel is two mirrored halves, whose backs are capped with hydrogen and face each other across a gap.", "check_against_measurements": {"summary": "Barriers for holes were compared with 18 photoemission values from three groups, mostly of simple oxides on GaN. A change of insulator within one group's values was 0.63 eV off, against 1.03 eV for predicting no change, but among the metal oxides alone it was hardly better than predicting no change. Barriers for electrons failed the same check (1.6 eV off, no better than no change), and oxynitrides, the interface's own dipole and the other properties are unchecked.", "properties": {"barrier for holes": {"bar": "missed, with an error in a change of 0.63 eV, where 0.5 was allowed and predicting no change gives 1.03", "least_change_taken_as_resolved": "0.65 eV"}}, "failed": {"barrier for electrons": "an error in a change of 1.63 eV, against a bar of 0.50 and 1.60 for predicting no change"}}, "known_limit": "Against 12 measured cases on GaN and SiC, ten of this method's conduction edges were within about 0.8 eV, as often high as low. MgO's was about 3 eV too low, and that of an oxide of Al and Ti 1.5 eV too high. So a change in the barrier for electrons between insulators was no better than predicting none. Where our DFT code holds a lanthanide's 4f shell in the core, it uses pslibrary's PAW files with an added f projector. That projector was set by agreement with VASP, so a repeat in VASP isn't wholly independent.", "caveats": ["The learned potential treated Ho as Y. DFT has Ho with its 4f shell in the core, so the edges leave out any 4f levels.", "By our own rule, a cell is partly crystallised if its cations' strongest Bragg peak is over half a perfect crystal's. Glassy ones have 0.15 to 0.4 of it, and some lie between.", "The hybrid's gaps of these glasses can miss those of real films by about 2 eV either way. Silica's is 9.9 eV against a measured 8.9 (Afanas'ev and Stesmans, 2000), and MgO's barriers on GaN are 2.3 eV for holes and 0.1 for electrons, against a measured 1.2 and 2.8 (Supardan and colleagues, 2019)."], "quench_ps": 13.8, "partly_crystallised": true, "strongest_bragg_peak_of_the_cations": 0.593, "barriers_ev": {"electrons": 1.494, "holes": 1.184}, "r2scan_gap_at_one_k_point_ev": 2.157, "largest_force_left_ev_angstrom": 0.08, "structure_from_learned_potential": {"lattice_angstrom": [[9.567, 5.524, 0.0], [-9.567, 5.524, 0.0], [0.0, 0.0, 45.585]], "sites_fractional": [["Ga", 0.0018, 0.5015, 0.6175], ["Ga", 0.1703, 0.8388, 0.6147], ["Ga", 0.0044, 0.0035, 0.6119], ["Ga", 0.1667, 0.3337, 0.6153], ["Ga", 0.3288, 0.6652, 0.6176], ["Ga", 0.3357, 0.1684, 0.6136], ["Ga", 0.5028, 0.5017, 0.6178], ["Ga", 0.6732, 0.8411, 0.6147], ["Ga", 0.4999, 0.0029, 0.6173], ["Ga", 0.6712, 0.3386, 0.6155], ["Ga", 0.8413, 0.6703, 0.6178], ["Ga", 0.835, 0.1757, 0.6115], ["N", 0.1664, 0.6682, 0.6018], ["N", 0.3379, 0.0025, 0.6006], ["N", 0.1692, 0.1703, 0.6], ["N", 0.3361, 0.5024, 0.6027], ["N", 0.501, 0.8343, 0.6034], ["N", 0.5041, 0.338, 0.6014], ["N", 0.6713, 0.671, 0.6037], ["N", 0.8355, 0.0062, 0.5999], ["N", 0.6645, 0.1681, 0.6012], ["N", 0.8386, 0.5049, 0.6017], ["N", 0.0012, 0.835, 0.6008], ["N", 0.0039, 0.339, 0.6007], ["Ga", 0.1665, 0.6663, 0.5591], ["Ga", 0.3341, 0.0, 0.5583], ["Ga", 0.1674, 0.1677, 0.5578], ["Ga", 0.3343, 0.5008, 0.5594], ["Ga", 0.4994, 0.8333, 0.5595], ["Ga", 0.5009, 0.3345, 0.5588], ["Ga", 0.6675, 0.6666, 0.5596], ["Ga", 0.8331, 0.0003, 0.5575], ["Ga", 0.665, 0.1665, 0.5584], ["Ga", 0.8347, 0.501, 0.5591], ["Ga", 0.9998, 0.8323, 0.5583], ["Ga", 0.0015, 0.3353, 0.5582], ["N", 0.0, 0.5, 0.5445], ["N", 0.1667, 0.8333, 0.5445], ["N", 0.0, 0.0, 0.5445], ["N", 0.1667, 0.3333, 0.5445], ["N", 0.3333, 0.6667, 0.5445], ["N", 0.3333, 0.1667, 0.5445], ["N", 0.5, 0.5, 0.5445], ["N", 0.6667, 0.8333, 0.5445], ["N", 0.5, 0.0, 0.5445], ["N", 0.6667, 0.3333, 0.5445], ["N", 0.8333, 0.6667, 0.5445], ["N", 0.8333, 0.1667, 0.5445], ["Ga", 0.0, 0.5, 0.5016], ["Ga", 0.1667, 0.8333, 0.5016], ["Ga", 0.0, 0.0, 0.5016], ["Ga", 0.1667, 0.3333, 0.5016], ["Ga", 0.3333, 0.6667, 0.5016], ["Ga", 0.3333, 0.1667, 0.5016], ["Ga", 0.5, 0.5, 0.5016], ["Ga", 0.6667, 0.8333, 0.5016], ["Ga", 0.5, 0.0, 0.5016], ["Ga", 0.6667, 0.3333, 0.5016], ["Ga", 0.8333, 0.6667, 0.5016], ["Ga", 0.8333, 0.1667, 0.5016], ["N", 0.1667, 0.6667, 0.4875], ["N", 0.3333, 1.0, 0.4875], ["N", 0.1667, 0.1667, 0.4875], ["N", 0.3333, 0.5, 0.4875], ["N", 0.5, 0.8333, 0.4875], ["N", 0.5, 0.3333, 0.4875], ["N", 0.6667, 0.6667, 0.4875], ["N", 0.8333, 1.0, 0.4875], ["N", 0.6667, 0.1667, 0.4875], ["N", 0.8333, 0.5, 0.4875], ["N", 0.0, 0.8333, 0.4875], ["N", 1.0, 0.3333, 0.4875], ["Ga", 0.1667, 0.6667, 0.4446], ["Ga", 0.3333, 1.0, 0.4446], ["Ga", 0.1667, 0.1667, 0.4446], ["Ga", 0.3333, 0.5, 0.4446], ["Ga", 0.5, 0.8333, 0.4446], ["Ga", 0.5, 0.3333, 0.4446], ["Ga", 0.6667, 0.6667, 0.4446], ["Ga", 0.8333, 1.0, 0.4446], ["Ga", 0.6667, 0.1667, 0.4446], ["Ga", 0.8333, 0.5, 0.4446], ["Ga", 0.0, 0.8333, 0.4446], ["Ga", 1.0, 0.3333, 0.4446], ["N", 0.0, 0.5, 0.4305], ["N", 0.1667, 0.8333, 0.4305], ["N", 0.0, 0.0, 0.4305], ["N", 0.1667, 0.3333, 0.4305], ["N", 0.3333, 0.6667, 0.4305], ["N", 0.3333, 0.1667, 0.4305], ["N", 0.5, 0.5, 0.4305], ["N", 0.6667, 0.8333, 0.4305], ["N", 0.5, 0.0, 0.4305], ["N", 0.6667, 0.3333, 0.4305], ["N", 0.8333, 0.6667, 0.4305], ["N", 0.8333, 0.1667, 0.4305], ["Ga", 0.0, 0.5, 0.3876], ["Ga", 0.1667, 0.8333, 0.3876], ["Ga", 0.0, 0.0, 0.3876], ["Ga", 0.1667, 0.3333, 0.3876], ["Ga", 0.3333, 0.6667, 0.3876], ["Ga", 0.3333, 0.1667, 0.3876], ["Ga", 0.5, 0.5, 0.3876], ["Ga", 0.6667, 0.8333, 0.3876], ["Ga", 0.5, 0.0, 0.3876], ["Ga", 0.6667, 0.3333, 0.3876], ["Ga", 0.8333, 0.6667, 0.3876], ["Ga", 0.8333, 0.1667, 0.3876], ["N", 0.1667, 0.6667, 0.3736], ["N", 0.3333, 1.0, 0.3736], ["N", 0.1667, 0.1667, 0.3736], ["N", 0.3333, 0.5, 0.3736], ["N", 0.5, 0.8333, 0.3736], ["N", 0.5, 0.3333, 0.3736], ["N", 0.6667, 0.6667, 0.3736], ["N", 0.8333, 1.0, 0.3736], ["N", 0.6667, 0.1667, 0.3736], ["N", 0.8333, 0.5, 0.3736], ["N", 0.0, 0.8333, 0.3736], ["N", 1.0, 0.3333, 0.3736], ["H", 0.3333, 1.0, 0.3512], ["H", 0.1667, 0.1667, 0.3512], ["H", 0.3333, 0.5, 0.3512], ["H", 0.5, 0.8333, 0.3512], ["H", 0.6667, 0.6667, 0.3512], ["H", 0.6667, 0.1667, 0.3512], ["H", 0.8333, 0.5, 0.3512], ["H", 0.0, 0.8333, 0.3512], ["H", 1.0, 0.3333, 0.3512], ["Ga", 0.0005, 0.501, 0.9988], ["Ga", 0.1713, 0.832, 0.0005], ["Ga", 0.9952, 0.9948, 0.0099], ["Ga", 0.1604, 0.3293, 0.0009], ["Ga", 0.3304, 0.6619, 0.9979], ["Ga", 0.3195, 0.1574, 0.0], ["Ga", 0.4875, 0.4854, 0.0003], ["Ga", 0.6603, 0.8251, 0.9991], ["Ga", 0.5016, 0.0008, 0.9987], ["Ga", 0.6619, 0.3297, 0.9996], ["Ga", 0.8265, 0.6611, 0.0005], ["Ga", 0.8338, 0.1695, 0.999], ["N", 0.1661, 0.6636, 0.0143], ["N", 0.3341, 0.9992, 0.0142], ["N", 0.1603, 0.1637, 0.0163], ["N", 0.3274, 0.4958, 0.0142], ["N", 0.497, 0.8304, 0.013], ["N", 0.4916, 0.3219, 0.0144], ["N", 0.6587, 0.6588, 0.0139], ["N", 0.8273, 0.9963, 0.0137], ["N", 0.6666, 0.1653, 0.014], ["N", 0.8308, 0.4971, 0.0136], ["N", 0.9984, 0.8281, 0.0143], ["N", 0.9963, 0.3337, 0.0144], ["Ga", 0.167, 0.6654, 0.0566], ["Ga", 0.3344, 0.0003, 0.0567], ["Ga", 0.1687, 0.1689, 0.0587], ["Ga", 0.333, 0.5005, 0.0567], ["Ga", 0.4987, 0.8328, 0.0561], ["Ga", 0.4995, 0.332, 0.0568], ["Ga", 0.6652, 0.6655, 0.0567], ["Ga", 0.8298, 0.9999, 0.0577], ["Ga", 0.6662, 0.1665, 0.0565], ["Ga", 0.8333, 0.4988, 0.0565], ["Ga", 0.0002, 0.8301, 0.058], ["Ga", 0.9994, 0.3339, 0.0568], ["N", 0.0, 0.5, 0.071], ["N", 0.1667, 0.8333, 0.071], ["N", 0.0, 0.0, 0.071], ["N", 0.1667, 0.3333, 0.071], ["N", 0.3333, 0.6667, 0.071], ["N", 0.3333, 0.1667, 0.071], ["N", 0.5, 0.5, 0.071], ["N", 0.6667, 0.8333, 0.071], ["N", 0.5, 0.0, 0.071], ["N", 0.6667, 0.3333, 0.071], ["N", 0.8333, 0.6667, 0.071], ["N", 0.8333, 0.1667, 0.071], ["Ga", 0.0, 0.5, 0.1139], ["Ga", 0.1667, 0.8333, 0.1139], ["Ga", 0.0, 0.0, 0.1139], ["Ga", 0.1667, 0.3333, 0.1139], ["Ga", 0.3333, 0.6667, 0.1139], ["Ga", 0.3333, 0.1667, 0.1139], ["Ga", 0.5, 0.5, 0.1139], ["Ga", 0.6667, 0.8333, 0.1139], ["Ga", 0.5, 0.0, 0.1139], ["Ga", 0.6667, 0.3333, 0.1139], ["Ga", 0.8333, 0.6667, 0.1139], ["Ga", 0.8333, 0.1667, 0.1139], ["N", 0.1667, 0.6667, 0.128], ["N", 0.3333, 1.0, 0.128], ["N", 0.1667, 0.1667, 0.128], ["N", 0.3333, 0.5, 0.128], ["N", 0.5, 0.8333, 0.128], ["N", 0.5, 0.3333, 0.128], ["N", 0.6667, 0.6667, 0.128], ["N", 0.8333, 1.0, 0.128], ["N", 0.6667, 0.1667, 0.128], ["N", 0.8333, 0.5, 0.128], ["N", 0.0, 0.8333, 0.128], ["N", 1.0, 0.3333, 0.128], ["Ga", 0.1667, 0.6667, 0.1709], ["Ga", 0.3333, 1.0, 0.1709], ["Ga", 0.1667, 0.1667, 0.1709], ["Ga", 0.3333, 0.5, 0.1709], ["Ga", 0.5, 0.8333, 0.1709], ["Ga", 0.5, 0.3333, 0.1709], ["Ga", 0.6667, 0.6667, 0.1709], ["Ga", 0.8333, 1.0, 0.1709], ["Ga", 0.6667, 0.1667, 0.1709], ["Ga", 0.8333, 0.5, 0.1709], ["Ga", 0.0, 0.8333, 0.1709], ["Ga", 1.0, 0.3333, 0.1709], ["N", 0.0, 0.5, 0.185], ["N", 0.1667, 0.8333, 0.185], ["N", 0.0, 0.0, 0.185], ["N", 0.1667, 0.3333, 0.185], ["N", 0.3333, 0.6667, 0.185], ["N", 0.3333, 0.1667, 0.185], ["N", 0.5, 0.5, 0.185], ["N", 0.6667, 0.8333, 0.185], ["N", 0.5, 0.0, 0.185], ["N", 0.6667, 0.3333, 0.185], ["N", 0.8333, 0.6667, 0.185], ["N", 0.8333, 0.1667, 0.185], ["Ga", 0.0, 0.5, 0.2279], ["Ga", 0.1667, 0.8333, 0.2279], ["Ga", 0.0, 0.0, 0.2279], ["Ga", 0.1667, 0.3333, 0.2279], ["Ga", 0.3333, 0.6667, 0.2279], ["Ga", 0.3333, 0.1667, 0.2279], ["Ga", 0.5, 0.5, 0.2279], ["Ga", 0.6667, 0.8333, 0.2279], ["Ga", 0.5, 0.0, 0.2279], ["Ga", 0.6667, 0.3333, 0.2279], ["Ga", 0.8333, 0.6667, 0.2279], ["Ga", 0.8333, 0.1667, 0.2279], ["N", 0.1667, 0.6667, 0.2419], ["N", 0.3333, 1.0, 0.2419], ["N", 0.1667, 0.1667, 0.2419], ["N", 0.3333, 0.5, 0.2419], ["N", 0.5, 0.8333, 0.2419], ["N", 0.5, 0.3333, 0.2419], ["N", 0.6667, 0.6667, 0.2419], ["N", 0.8333, 1.0, 0.2419], ["N", 0.6667, 0.1667, 0.2419], ["N", 0.8333, 0.5, 0.2419], ["N", 0.0, 0.8333, 0.2419], ["N", 1.0, 0.3333, 0.2419], ["H", 0.3333, 1.0, 0.2643], ["H", 0.1667, 0.1667, 0.2643], ["H", 0.3333, 0.5, 0.2643], ["H", 0.5, 0.8333, 0.2643], ["H", 0.6667, 0.6667, 0.2643], ["H", 0.6667, 0.1667, 0.2643], ["H", 0.8333, 0.5, 0.2643], ["H", 0.0, 0.8333, 0.2643], ["H", 1.0, 0.3333, 0.2643], ["O", 0.8553, 0.6698, 0.6585], ["Ho", 0.0301, 0.572, 0.8684], ["O", 0.5027, 0.0065, 0.6585], ["Ho", 0.8262, 0.0772, 0.7423], ["O", 0.6987, 0.691, 0.7041], ["Ho", 0.684, 0.4985, 0.6843], ["O", 0.5229, 0.8633, 0.8987], ["O", 0.5191, 0.2512, 0.7024], ["O", 0.47, 0.4518, 0.961], ["O", 0.485, 0.4907, 0.8453], ["O", 0.2493, 0.4212, 0.7156], ["O", 0.9727, 0.003, 0.6519], ["Ho", 0.9013, 0.7404, 0.813], ["O", 0.6753, 0.6768, 0.8906], ["O", 0.3209, 0.1609, 0.6531], ["O", 0.4811, 0.3565, 0.901], ["Ho", 0.8306, 0.3493, 0.9318], ["Ho", 0.3356, 0.0518, 0.8032], ["O", 0.6557, 0.3254, 0.9592], ["O", 0.334, 0.8361, 0.705], ["O", 0.3283, 0.6532, 0.9573], ["Si", 0.893, 0.4328, 0.7372], ["O", 0.1576, 0.3196, 0.6556], ["O", 0.9092, 0.0773, 0.6974], ["O", 0.1704, 0.7302, 0.9008], ["Ho", 0.5559, 0.0606, 0.8705], ["O", 0.1357, 0.2413, 0.902], ["O", 0.2049, 0.6335, 0.8314], ["Ho", 0.9321, 0.2221, 0.8724], ["O", 0.538, 0.2716, 0.7892], ["O", 0.7801, 0.4771, 0.7275], ["O", 0.4715, 0.4816, 0.7531], ["O", 0.699, 0.347, 0.6549], ["Si", 0.3417, 0.5158, 0.7433], ["Ho", 0.0398, 0.3567, 0.6887], ["Si", 0.8569, 0.0415, 0.6639], ["O", 0.5139, 0.008, 0.9583], ["O", 0.1347, 0.297, 0.9618], ["Ho", 0.0784, 0.4115, 0.8025], ["O", 0.9271, 0.1482, 0.7876], ["Ho", 0.1328, 0.6869, 0.6842], ["Ho", 0.4545, 0.216, 0.936], ["O", 0.6976, 0.7035, 0.7942], ["O", 0.6678, 0.8167, 0.9586], ["O", 0.2359, 0.1057, 0.8458], ["O", 0.7076, 0.8963, 0.657], ["Ho", 0.6614, 0.1824, 0.6858], ["O", 0.093, 0.906, 0.7943], ["Ho", 0.0038, 0.7014, 0.9343], ["Ho", 0.1192, 0.9808, 0.7473], ["Ho", 0.6553, 0.4578, 0.8713], ["O", 0.2431, 0.1481, 0.7147], ["O", 0.8427, 0.5269, 0.9015], ["Ho", 0.4319, 0.2521, 0.7453], ["O", 0.0451, 0.908, 0.912], ["O", 0.5059, 0.4873, 0.6584], ["O", 0.7298, 0.1748, 0.9007], ["Ho", 0.0669, 0.1036, 0.9363], ["O", 0.2543, 0.497, 0.7728], ["O", 0.8823, 0.9201, 0.8345], ["O", 0.8231, 0.668, 0.9602], ["O", 0.8446, 0.176, 0.6538], ["Ho", 0.2992, 0.3205, 0.8697], ["O", 0.8888, 0.9085, 0.7424], ["O", 0.3878, 0.0376, 0.9042], ["O", 0.3465, 0.9127, 0.8442], ["O", 0.3175, 0.6709, 0.6578], ["O", 0.6211, 0.9961, 0.7144], ["Ho", 0.7326, 0.3039, 0.8142], ["O", 0.8394, 0.1711, 0.9588], ["Ho", 0.321, 0.3188, 0.6802], ["O", 0.0071, 0.5101, 0.9579], ["O", 0.1707, 0.8545, 0.6543], ["Ho", 0.8768, 0.8548, 0.8807], ["Ho", 0.0793, 0.1061, 0.8121], ["O", 0.0112, 0.4061, 0.8998], ["Ho", 0.4911, 0.6782, 0.8714], ["O", 0.6445, 0.915, 0.7673], ["Ho", 0.6287, 0.6179, 0.9386], ["Ho", 0.4393, 0.8854, 0.7473], ["Ho", 0.5506, 0.4784, 0.8021], ["Ho", 0.7124, 0.9331, 0.8114], ["O", 0.3481, 0.8473, 0.7919], ["O", 0.1176, 0.2894, 0.8384], ["O", 0.2642, 0.1281, 0.9609], ["Ho", 0.6614, 0.7306, 0.7475], ["O", 0.4908, 0.7901, 0.8309], ["O", 0.0875, 0.8461, 0.7098], ["O", 0.9922, 0.7545, 0.8567], ["O", 0.8473, 0.277, 0.7211], ["O", 0.4397, 0.6819, 0.733], ["Si", 0.3413, 0.7843, 0.8239], ["Ho", 0.6936, 0.9958, 0.9316], ["Ho", 0.497, 0.8112, 0.6825], ["O", 0.7494, 0.5131, 0.8237], ["O", 0.2477, 0.1762, 0.7801], ["Ho", 0.3076, 0.0155, 0.686], ["O", 0.7221, 0.1007, 0.8374], ["O", 0.9036, 0.4128, 0.7731], ["Ho", 0.1891, 0.461, 0.9304], ["O", 0.0444, 0.5258, 0.7208], ["O", 0.1824, 0.8258, 0.961], ["O", 0.8703, 0.0222, 0.9034], ["O", 0.5867, 0.2533, 0.8509], ["Ho", 0.9086, 0.8414, 0.6904], ["O", 0.3268, 0.5201, 0.893], ["Ho", 0.2021, 0.9324, 0.8765], ["O", 0.3552, 0.0287, 0.7533], ["O", 0.9303, 0.3893, 0.8391], ["O", 0.0166, 0.4915, 0.6578], ["Ho", 0.3502, 0.8371, 0.932]]}, "structure_after_r2scan": {"lattice_angstrom": [[9.567, 5.524, 0.0], [-9.567, 5.524, 0.0], [0.0, 0.0, 45.585]], "sites_fractional": [["Ga", 0.0025, 0.5015, 0.6178], ["Ga", 0.1702, 0.8385, 0.6151], ["Ga", 0.0034, 0.0026, 0.6122], ["Ga", 0.1674, 0.3335, 0.6157], ["Ga", 0.3291, 0.6658, 0.6178], ["Ga", 0.3353, 0.168, 0.6141], ["Ga", 0.5029, 0.5008, 0.6179], ["Ga", 0.6718, 0.8404, 0.6146], ["Ga", 0.5002, 0.0037, 0.6178], ["Ga", 0.6713, 0.3385, 0.6159], ["Ga", 0.8411, 0.67, 0.6181], ["Ga", 0.8354, 0.1756, 0.6119], ["N", 0.1666, 0.6683, 0.6019], ["N", 0.3379, 0.0025, 0.6009], ["N", 0.1686, 0.1695, 0.6003], ["N", 0.3365, 0.5025, 0.6029], ["N", 0.5008, 0.8352, 0.6034], ["N", 0.504, 0.3371, 0.6016], ["N", 0.6712, 0.6708, 0.6038], ["N", 0.8349, 0.006, 0.6001], ["N", 0.6652, 0.1682, 0.6015], ["N", 0.8389, 0.5047, 0.602], ["N", 0.0012, 0.8348, 0.6011], ["N", 0.0043, 0.3387, 0.601], ["Ga", 0.1664, 0.6664, 0.5593], ["Ga", 0.3342, 0.0001, 0.5586], ["Ga", 0.1674, 0.1677, 0.558], ["Ga", 0.3343, 0.5008, 0.5596], ["Ga", 0.4992, 0.8336, 0.5596], ["Ga", 0.5009, 0.3343, 0.559], ["Ga", 0.6675, 0.6665, 0.5597], ["Ga", 0.8332, 0.0005, 0.5576], ["Ga", 0.665, 0.1665, 0.5586], ["Ga", 0.8348, 0.5011, 0.5593], ["Ga", 0.9998, 0.8322, 0.5585], ["Ga", 0.0016, 0.3354, 0.5584], ["N", 0.0, 0.5, 0.5445], ["N", 0.1667, 0.8333, 0.5445], ["N", 0.0, 0.0, 0.5445], ["N", 0.1667, 0.3333, 0.5445], ["N", 0.3333, 0.6667, 0.5445], ["N", 0.3333, 0.1667, 0.5445], ["N", 0.5, 0.5, 0.5445], ["N", 0.6667, 0.8333, 0.5445], ["N", 0.5, 0.0, 0.5445], ["N", 0.6667, 0.3333, 0.5445], ["N", 0.8333, 0.6667, 0.5445], ["N", 0.8333, 0.1667, 0.5445], ["Ga", 0.0, 0.5, 0.5016], ["Ga", 0.1667, 0.8333, 0.5016], ["Ga", 0.0, 0.0, 0.5016], ["Ga", 0.1667, 0.3333, 0.5016], ["Ga", 0.3333, 0.6667, 0.5016], ["Ga", 0.3333, 0.1667, 0.5016], ["Ga", 0.5, 0.5, 0.5016], ["Ga", 0.6667, 0.8333, 0.5016], ["Ga", 0.5, 0.0, 0.5016], ["Ga", 0.6667, 0.3333, 0.5016], ["Ga", 0.8333, 0.6667, 0.5016], ["Ga", 0.8333, 0.1667, 0.5016], ["N", 0.1667, 0.6667, 0.4875], ["N", 0.3333, 1.0, 0.4875], ["N", 0.1667, 0.1667, 0.4875], ["N", 0.3333, 0.5, 0.4875], ["N", 0.5, 0.8333, 0.4875], ["N", 0.5, 0.3333, 0.4875], ["N", 0.6667, 0.6667, 0.4875], ["N", 0.8333, 1.0, 0.4875], ["N", 0.6667, 0.1667, 0.4875], ["N", 0.8333, 0.5, 0.4875], ["N", 0.0, 0.8333, 0.4875], ["N", 1.0, 0.3333, 0.4875], ["Ga", 0.1667, 0.6667, 0.4446], ["Ga", 0.3333, 1.0, 0.4446], ["Ga", 0.1667, 0.1667, 0.4446], ["Ga", 0.3333, 0.5, 0.4446], ["Ga", 0.5, 0.8333, 0.4446], ["Ga", 0.5, 0.3333, 0.4446], ["Ga", 0.6667, 0.6667, 0.4446], ["Ga", 0.8333, 1.0, 0.4446], ["Ga", 0.6667, 0.1667, 0.4446], ["Ga", 0.8333, 0.5, 0.4446], ["Ga", 0.0, 0.8333, 0.4446], ["Ga", 1.0, 0.3333, 0.4446], ["N", 0.0, 0.5, 0.4305], ["N", 0.1667, 0.8333, 0.4305], ["N", 0.0, 0.0, 0.4305], ["N", 0.1667, 0.3333, 0.4305], ["N", 0.3333, 0.6667, 0.4305], ["N", 0.3333, 0.1667, 0.4305], ["N", 0.5, 0.5, 0.4305], ["N", 0.6667, 0.8333, 0.4305], ["N", 0.5, 0.0, 0.4305], ["N", 0.6667, 0.3333, 0.4305], ["N", 0.8333, 0.6667, 0.4305], ["N", 0.8333, 0.1667, 0.4305], ["Ga", 0.0, 0.5, 0.3876], ["Ga", 0.1667, 0.8333, 0.3876], ["Ga", 0.0, 0.0, 0.3876], ["Ga", 0.1667, 0.3333, 0.3876], ["Ga", 0.3333, 0.6667, 0.3876], ["Ga", 0.3333, 0.1667, 0.3876], ["Ga", 0.5, 0.5, 0.3876], ["Ga", 0.6667, 0.8333, 0.3876], ["Ga", 0.5, 0.0, 0.3876], ["Ga", 0.6667, 0.3333, 0.3876], ["Ga", 0.8333, 0.6667, 0.3876], ["Ga", 0.8333, 0.1667, 0.3876], ["N", 0.1667, 0.6667, 0.3736], ["N", 0.3333, 1.0, 0.3736], ["N", 0.1667, 0.1667, 0.3736], ["N", 0.3333, 0.5, 0.3736], ["N", 0.5, 0.8333, 0.3736], ["N", 0.5, 0.3333, 0.3736], ["N", 0.6667, 0.6667, 0.3736], ["N", 0.8333, 1.0, 0.3736], ["N", 0.6667, 0.1667, 0.3736], ["N", 0.8333, 0.5, 0.3736], ["N", 0.0, 0.8333, 0.3736], ["N", 1.0, 0.3333, 0.3736], ["H", 0.3333, 1.0, 0.3512], ["H", 0.1667, 0.1667, 0.3512], ["H", 0.3333, 0.5, 0.3512], ["H", 0.5, 0.8333, 0.3512], ["H", 0.6667, 0.6667, 0.3512], ["H", 0.6667, 0.1667, 0.3512], ["H", 0.8333, 0.5, 0.3512], ["H", 0.0, 0.8333, 0.3512], ["H", 1.0, 0.3333, 0.3512], ["Ga", 0.0018, 0.5024, 0.9983], ["Ga", 0.173, 0.8329, 0.0001], ["Ga", 0.9967, 0.9959, 0.0096], ["Ga", 0.1621, 0.3315, 1.0], ["Ga", 0.3317, 0.6632, 0.9971], ["Ga", 0.3204, 0.1584, 0.9992], ["Ga", 0.49, 0.4868, 0.9996], ["Ga", 0.6618, 0.8271, 0.9988], ["Ga", 0.5035, 0.0011, 0.9986], ["Ga", 0.6625, 0.3298, 0.999], ["Ga", 0.8283, 0.6621, 0.0002], ["Ga", 0.8351, 0.1712, 0.9985], ["N", 0.1677, 0.6645, 0.0139], ["N", 0.3356, 0.0006, 0.0138], ["N", 0.1618, 0.1655, 0.0157], ["N", 0.3297, 0.4973, 0.0136], ["N", 0.4979, 0.8304, 0.013], ["N", 0.4927, 0.3228, 0.0139], ["N", 0.6606, 0.6604, 0.0135], ["N", 0.8288, 0.9978, 0.0133], ["N", 0.668, 0.1664, 0.0138], ["N", 0.8315, 0.4974, 0.0133], ["N", 0.0, 0.8291, 0.014], ["N", 0.9981, 0.3352, 0.014], ["Ga", 0.1671, 0.6654, 0.0564], ["Ga", 0.3347, 0.0007, 0.0565], ["Ga", 0.169, 0.1694, 0.0583], ["Ga", 0.3332, 0.5007, 0.0563], ["Ga", 0.4986, 0.8326, 0.0559], ["Ga", 0.4995, 0.332, 0.0565], ["Ga", 0.6652, 0.6655, 0.0564], ["Ga", 0.8297, 0.0001, 0.0575], ["Ga", 0.6664, 0.1667, 0.0563], ["Ga", 0.8333, 0.4987, 0.0563], ["Ga", 0.0003, 0.8301, 0.0578], ["Ga", 0.9997, 0.3342, 0.0565], ["N", 0.0, 0.5, 0.071], ["N", 0.1667, 0.8333, 0.071], ["N", 0.0, 0.0, 0.071], ["N", 0.1667, 0.3333, 0.071], ["N", 0.3333, 0.6667, 0.071], ["N", 0.3333, 0.1667, 0.071], ["N", 0.5, 0.5, 0.071], ["N", 0.6667, 0.8333, 0.071], ["N", 0.5, 0.0, 0.071], ["N", 0.6667, 0.3333, 0.071], ["N", 0.8333, 0.6667, 0.071], ["N", 0.8333, 0.1667, 0.071], ["Ga", 0.0, 0.5, 0.1139], ["Ga", 0.1667, 0.8333, 0.1139], ["Ga", 0.0, 0.0, 0.1139], ["Ga", 0.1667, 0.3333, 0.1139], ["Ga", 0.3333, 0.6667, 0.1139], ["Ga", 0.3333, 0.1667, 0.1139], ["Ga", 0.5, 0.5, 0.1139], ["Ga", 0.6667, 0.8333, 0.1139], ["Ga", 0.5, 0.0, 0.1139], ["Ga", 0.6667, 0.3333, 0.1139], ["Ga", 0.8333, 0.6667, 0.1139], ["Ga", 0.8333, 0.1667, 0.1139], ["N", 0.1667, 0.6667, 0.128], ["N", 0.3333, 1.0, 0.128], ["N", 0.1667, 0.1667, 0.128], ["N", 0.3333, 0.5, 0.128], ["N", 0.5, 0.8333, 0.128], ["N", 0.5, 0.3333, 0.128], ["N", 0.6667, 0.6667, 0.128], ["N", 0.8333, 1.0, 0.128], ["N", 0.6667, 0.1667, 0.128], ["N", 0.8333, 0.5, 0.128], ["N", 0.0, 0.8333, 0.128], ["N", 1.0, 0.3333, 0.128], ["Ga", 0.1667, 0.6667, 0.1709], ["Ga", 0.3333, 1.0, 0.1709], ["Ga", 0.1667, 0.1667, 0.1709], ["Ga", 0.3333, 0.5, 0.1709], ["Ga", 0.5, 0.8333, 0.1709], ["Ga", 0.5, 0.3333, 0.1709], ["Ga", 0.6667, 0.6667, 0.1709], ["Ga", 0.8333, 1.0, 0.1709], ["Ga", 0.6667, 0.1667, 0.1709], ["Ga", 0.8333, 0.5, 0.1709], ["Ga", 0.0, 0.8333, 0.1709], ["Ga", 1.0, 0.3333, 0.1709], ["N", 0.0, 0.5, 0.185], ["N", 0.1667, 0.8333, 0.185], ["N", 0.0, 0.0, 0.185], ["N", 0.1667, 0.3333, 0.185], ["N", 0.3333, 0.6667, 0.185], ["N", 0.3333, 0.1667, 0.185], ["N", 0.5, 0.5, 0.185], ["N", 0.6667, 0.8333, 0.185], ["N", 0.5, 0.0, 0.185], ["N", 0.6667, 0.3333, 0.185], ["N", 0.8333, 0.6667, 0.185], ["N", 0.8333, 0.1667, 0.185], ["Ga", 0.0, 0.5, 0.2279], ["Ga", 0.1667, 0.8333, 0.2279], ["Ga", 0.0, 0.0, 0.2279], ["Ga", 0.1667, 0.3333, 0.2279], ["Ga", 0.3333, 0.6667, 0.2279], ["Ga", 0.3333, 0.1667, 0.2279], ["Ga", 0.5, 0.5, 0.2279], ["Ga", 0.6667, 0.8333, 0.2279], ["Ga", 0.5, 0.0, 0.2279], ["Ga", 0.6667, 0.3333, 0.2279], ["Ga", 0.8333, 0.6667, 0.2279], ["Ga", 0.8333, 0.1667, 0.2279], ["N", 0.1667, 0.6667, 0.2419], ["N", 0.3333, 1.0, 0.2419], ["N", 0.1667, 0.1667, 0.2419], ["N", 0.3333, 0.5, 0.2419], ["N", 0.5, 0.8333, 0.2419], ["N", 0.5, 0.3333, 0.2419], ["N", 0.6667, 0.6667, 0.2419], ["N", 0.8333, 1.0, 0.2419], ["N", 0.6667, 0.1667, 0.2419], ["N", 0.8333, 0.5, 0.2419], ["N", 0.0, 0.8333, 0.2419], ["N", 1.0, 0.3333, 0.2419], ["H", 0.3333, 1.0, 0.2643], ["H", 0.1667, 0.1667, 0.2643], ["H", 0.3333, 0.5, 0.2643], ["H", 0.5, 0.8333, 0.2643], ["H", 0.6667, 0.6667, 0.2643], ["H", 0.6667, 0.1667, 0.2643], ["H", 0.8333, 0.5, 0.2643], ["H", 0.0, 0.8333, 0.2643], ["H", 1.0, 0.3333, 0.2643], ["O", 0.8535, 0.6694, 0.6589], ["Ho", 0.0277, 0.5795, 0.8692], ["O", 0.5041, 0.0101, 0.6592], ["Ho", 0.8201, 0.0707, 0.7421], ["O", 0.6985, 0.6886, 0.7047], ["Ho", 0.6849, 0.4989, 0.6848], ["O", 0.5263, 0.8703, 0.8988], ["O", 0.518, 0.2551, 0.703], ["O", 0.4809, 0.457, 0.9601], ["O", 0.491, 0.4998, 0.8451], ["O", 0.2529, 0.4211, 0.7157], ["O", 0.9668, 0.9979, 0.6521], ["Ho", 0.9036, 0.7493, 0.8139], ["O", 0.6805, 0.6854, 0.8909], ["O", 0.3189, 0.1592, 0.6535], ["O", 0.4803, 0.3642, 0.8997], ["Ho", 0.8329, 0.354, 0.9315], ["Ho", 0.3322, 0.0532, 0.8028], ["O", 0.6557, 0.3233, 0.9585], ["O", 0.3326, 0.8375, 0.7055], ["O", 0.3285, 0.6575, 0.9565], ["Si", 0.8981, 0.4303, 0.7376], ["O", 0.1609, 0.3195, 0.656], ["O", 0.9019, 0.0686, 0.6977], ["O", 0.1729, 0.7376, 0.9006], ["Ho", 0.5596, 0.0683, 0.8709], ["O", 0.1396, 0.2516, 0.9009], ["O", 0.2055, 0.6429, 0.8316], ["Ho", 0.9334, 0.2304, 0.8719], ["O", 0.5368, 0.2738, 0.7902], ["O", 0.7855, 0.4742, 0.7272], ["O", 0.4719, 0.484, 0.754], ["O", 0.6987, 0.3467, 0.6554], ["Si", 0.3428, 0.518, 0.7434], ["Ho", 0.0406, 0.3562, 0.6885], ["Si", 0.8521, 0.0381, 0.6641], ["O", 0.5204, 0.0041, 0.9584], ["O", 0.1418, 0.3073, 0.9606], ["Ho", 0.0918, 0.4385, 0.8047], ["O", 0.9085, 0.1192, 0.7878], ["Ho", 0.1338, 0.6874, 0.6846], ["Ho", 0.4565, 0.2301, 0.9352], ["O", 0.7028, 0.7066, 0.7938], ["O", 0.6721, 0.8218, 0.9582], ["O", 0.2346, 0.1123, 0.8461], ["O", 0.7014, 0.8955, 0.6569], ["Ho", 0.6603, 0.186, 0.6868], ["O", 0.0937, 0.91, 0.7945], ["Ho", 0.0087, 0.7086, 0.9341], ["Ho", 0.1158, 0.9794, 0.7472], ["Ho", 0.6581, 0.4668, 0.8711], ["O", 0.2423, 0.1456, 0.7151], ["O", 0.8443, 0.5318, 0.9015], ["Ho", 0.4276, 0.2518, 0.7459], ["O", 0.0488, 0.9157, 0.9122], ["O", 0.5069, 0.483, 0.6584], ["O", 0.7347, 0.1797, 0.9005], ["Ho", 0.0699, 0.1144, 0.935], ["O", 0.2541, 0.502, 0.7727], ["O", 0.8837, 0.9234, 0.8351], ["O", 0.8272, 0.6711, 0.9598], ["O", 0.8448, 0.176, 0.6543], ["Ho", 0.3022, 0.3302, 0.8685], ["O", 0.8867, 0.905, 0.7414], ["O", 0.392, 0.0463, 0.9045], ["O", 0.3489, 0.9223, 0.8445], ["O", 0.3191, 0.6757, 0.6579], ["O", 0.6173, 0.9986, 0.7152], ["Ho", 0.7351, 0.3088, 0.8151], ["O", 0.8442, 0.1767, 0.9582], ["Ho", 0.3233, 0.3181, 0.6806], ["O", 0.0081, 0.5157, 0.9574], ["O", 0.1721, 0.8537, 0.6547], ["Ho", 0.8809, 0.8626, 0.881], ["Ho", 0.0797, 0.112, 0.8118], ["O", 0.0126, 0.4128, 0.8995], ["Ho", 0.4978, 0.687, 0.8715], ["O", 0.6396, 0.9102, 0.7671], ["Ho", 0.6376, 0.6284, 0.9384], ["Ho", 0.438, 0.8857, 0.7476], ["Ho", 0.5578, 0.4841, 0.8022], ["Ho", 0.7199, 0.9431, 0.8108], ["O", 0.3496, 0.853, 0.7924], ["O", 0.1194, 0.2986, 0.8369], ["O", 0.267, 0.1355, 0.9599], ["Ho", 0.6592, 0.7303, 0.7477], ["O", 0.4927, 0.7977, 0.8319], ["O", 0.0865, 0.8451, 0.7098], ["O", 0.9947, 0.7625, 0.8574], ["O", 0.8501, 0.2741, 0.7214], ["O", 0.4402, 0.6835, 0.7326], ["Si", 0.3453, 0.7939, 0.8247], ["Ho", 0.6973, 0.0014, 0.9312], ["Ho", 0.4954, 0.8161, 0.683], ["O", 0.7534, 0.5191, 0.824], ["O", 0.2436, 0.1754, 0.7795], ["Ho", 0.3051, 0.0142, 0.6865], ["O", 0.7242, 0.1084, 0.8375], ["O", 0.9108, 0.4128, 0.7736], ["Ho", 0.1915, 0.4688, 0.929], ["O", 0.0482, 0.5232, 0.7206], ["O", 0.1861, 0.8302, 0.9605], ["O", 0.8759, 0.0313, 0.9031], ["O", 0.5958, 0.2638, 0.8524], ["Ho", 0.9062, 0.8407, 0.691], ["O", 0.3278, 0.5287, 0.8915], ["Ho", 0.2062, 0.942, 0.8769], ["O", 0.3548, 0.0306, 0.7538], ["O", 0.933, 0.3974, 0.8398], ["O", 0.0192, 0.492, 0.6581], ["Ho", 0.3545, 0.8443, 0.9315]]}, "definitions": "The barrier for holes is the channel's valence edge less the insulator's, and that for electrons is the insulator's conduction edge less the channel's. By our own rule, the glass's valence edge passes over one filled level for every 20 anions, which in oxides usually puts it 0.2 to 0.7 eV under the highest, and with nitrogen can put it further. Its conduction edge passes over up to as many empty levels that are spread over fewer than ten atoms.", "run_times": ["r²SCAN and HSE06 on the channel's crystal in our DFT code (4 atoms): 11 s on 16 vCPUs (Intel Xeon).", "melt, quench and vibrations of the glass with PET-MAD, 6 runs (102 atoms): 1,659 to 2,259 s each on 4 vCPUs (AMD EPYC).", "r²SCAN relaxation of the glass in our DFT code, 6 runs (102 atoms): 188 to 782 s each on 16 vCPUs (AMD EPYC, Intel Xeon).", "levels of the glass in our DFT code, once with HSE06 and twice with dielectric-dependent PBE0, 6 runs (102 atoms): 270 to 829 s each on 16 vCPUs (AMD EPYC, Intel Xeon).", "melt and quench of the insulator on the channel with PET-MAD, 10 runs (279 atoms): 706 to 2,506 s each on 16 vCPUs (AMD EPYC, Intel Xeon).", "r²SCAN relaxation of the stack in our DFT code, 10 runs (369 atoms): 533 to 1,353 s each on 16 vCPUs (AMD EPYC, Intel Xeon)."]}